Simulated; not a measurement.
{"formula": "Ag2CuSbS4", "space_group": "I-42m", "property": "band gap", "method": {"name": "HSE06, without phonons or spin–orbit coupling, but for the values that name the coupling", "program": "dft", "known_error": "In our tests on 80 compounds of Cu or Ag, HSE06 missed the measured gap by 0.35 eV on average, and was usually too narrow."}, "notes": ["The change that spin–orbit coupling makes to the gap is from HSE06 made self-consistent with it.", "The remaining notes are on the crystal's structure and ground state.", "r²SCAN puts Cu's and Ag's filled d levels too high, so such a compound's gap is typically 0.6 to 1.1 eV too narrow, and can close."], "values": {"band_gap_eV": 0.69, "gap_type": "direct", "valence_top_at": "Γ", "conduction_bottom_at": "Γ", "least_direct_gap_eV": 0.69, "band_gap_with_spin_orbit_eV": 0.68, "least_direct_gap_with_spin_orbit_eV": 0.68}, "structure": {"cell": {"a": 5.453, "c": 12.046}, "sites": [["Ag", "4d", 0, 0.5, 0.25], ["Cu", "2a", 0, 0, 0], ["Sb", "2b", 0, 0, 0.5], ["S", "8i", 0.2423, 0.2423, 0.1125]], "relaxed_in": "r²SCAN", "starting_structure": "a calculated one from the Alexandria database"}, "ground_state": {"method": "r²SCAN", "program": "dft", "energy_above_hull_meV_per_atom": 33, "band_gap_eV": 0.0, "band_gap_with_spin_orbit_eV": 0.0, "magnetic_order": "none"}, "notes_on_the_results": {"notes": ["The structure was relaxed as a metal's, since r²SCAN leaves it no gap."]}, "run_times": {"this_property": ["HSE06 single point with band energies, 2 runs (8 atoms, 75 k-points, bands at 3 k-points): 29 s to 2.5 min each on 16 vCPUs.", "HSE06 single point (8 atoms, 75 k-points): 17 s on 16 vCPUs (AMD EPYC).", "HSE06+SOC single point (8 atoms, 75 k-points): 3.1 min on 16 vCPUs (Intel Xeon).", "HSE06+SOC single point with band energies (8 atoms, 75 k-points, bands at 3 k-points): 2.9 min on 16 vCPUs (AMD EPYC).", "Together these used 2.5 vCPU-hours."]}}